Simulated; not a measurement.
{"formula": "TlMnPuSe3", "space_group": "Cmcm", "property": "orbital make-up of the electronic states", "method": {"name": "r²SCAN+rVV10, with Löwdin's projections of the states", "program": "our DFT code", "known_error": "In our tests on 61 crystals, our DFT code and VASP agreed within 0.05 eV on a centre and 1 point on a share nine times in ten, but another choice of orbitals often changes a share by 10 to 60% of itself, and typically moves a centre by 0.1 eV, or by 0.3 for an early metal's d and 0.7 for a metal's p."}, "notes": ["Our DFT code projects the states on free atoms' orbitals, made orthogonal by Löwdin's method, and our own script averages over energy, so counts and shares are approximate.", "A shell's centre is the mean energy of the middle 80% of its filled states, over all its element's atoms, and its marks are the means around their 10% and 90% points. Its count includes its share of the bonds, so a formally empty shell has one too.", "Energies are from the valence-band top, and states are counted down to −12 eV, or −17 for Tl 6s, Tl 6p, Pu 6d and Se 4p. A shell may have gaps between its marks, so its centre is a mean and needn't be a level. Weight in a distant band can pull a mark far out, and the centre too.", "In reality the 5f states of Pu are much changed by spin–orbit coupling and by correlation, which are left out, so their figures are only a rough guide.", "The shares of the highest filled and the lowest empty state are means over any states that are degenerate with them. Those within 0.3 eV can differ, since a flatter band nearby can outweigh that state.", "The rest of the states lies in shells that aren't named, such as most elements' outer s, or in no orbital, as between the atoms. Most metals' empty p shells aren't projected on, so their neighbours' counts and shares take in part of that weight.", "The d shell of Pu is wide enough to take in part of the neighbours' states, so its weight in the filled states can be too high.", "These states are calculated without spin–orbit coupling, which would split Se 4p and Tl 6p.", "The remaining notes are on the crystal's structure and ground state.", "A partly filled 5f shell has several states in r²SCAN, and a calculation can end in one that is up to 0.1 eV per atom above the lowest, with another gap and another ranking of the magnetic orders.", "r²SCAN puts the filled 5f levels of plutonium too high and the empty ones too low, so the real gap may be much wider than r²SCAN's.", "With spin–orbit coupling a gap in r²SCAN+rVV10 is usually too narrow, so it needn't be nearer the real one than the gap without.", "r²SCAN+rVV10 can choose the wrong magnetic order, or give one to a crystal that really has none."], "caution": "The crystal's structure or ground state is in some doubt; see the notes after the results.", "values": {"filled_shells": {"Tl 6s": {"electrons_per_atom": 1.9, "centre_eV": -4.99, "lower_mark_eV": -6.2, "upper_mark_eV": -1.8}, "Tl 6p": {"electrons_per_atom": 0.9, "centre_eV": null, "lower_mark_eV": null, "upper_mark_eV": -1.7}, "Mn 3d": {"electrons_per_atom": 5.3, "centre_eV": -3.34, "lower_mark_eV": -4.4, "upper_mark_eV": -1.5}, "Pu 6d": {"electrons_per_atom": 2.1, "centre_eV": null, "lower_mark_eV": null, "upper_mark_eV": -1.8}, "Pu 5f": {"electrons_per_atom": 5.3, "centre_eV": -0.73, "lower_mark_eV": -1.9, "upper_mark_eV": -0.1}, "Se 4p": {"electrons_per_atom": 4.6, "centre_eV": -2.79, "lower_mark_eV": -4.6, "upper_mark_eV": -1.3}}, "shares_within_0.3_eV_of_the_valence_band_top_percent": {"Pu 5f": 92, "Se 4p": 5, "Mn 3d": 1, "Pu 6d": 1, "the rest": 1}, "shares_within_0.3_eV_of_the_conduction_band_bottom_percent": {"Pu 5f": 84, "Se 4p": 7, "Mn 3d": 3, "Pu 6d": 2, "Tl 6p": 2, "the rest": 2}, "shares_of_the_highest_filled_state_percent": {"Pu 5f": 88, "Se 4p": 10, "Mn 3d": 2, "the rest": 1}, "shares_of_the_lowest_empty_state_percent": {"Pu 5f": 87, "Se 4p": 4, "Pu 6d": 4, "Mn 3d": 3, "Tl 6p": 1, "the rest": 1}}, "structure": {"cell": {"a": 4.234, "b": 14.047, "c": 11.249}, "sites": [["Tl", "4c", 0, 0.2511, 0.25], ["Mn", "4c", 0, 0.5398, 0.25], ["Pu", "4a", 0, 0, 0], ["Se", "4c", 0, 0.9369, 0.25], ["Se", "8f", 0, 0.3663, 0.5631]], "relaxed_in": "r²SCAN+rVV10", "starting_structure": "a calculated one from the Alexandria database"}, "ground_state": {"method": "r²SCAN+rVV10", "program": "our DFT code", "energy_above_hull_meV_per_atom": 34, "magnetic_order": "antiferromagnetic"}, "notes_on_the_results": {"notes": ["Part of Tl 6p lies far down, among the s bands, which pull its lower mark down to −12.9 eV, and can pull its centre too, which comes out at −4.43 eV, so neither is given as a value.", "Part of Pu 6d lies far down, among the s bands, which pull its lower mark down to −13.0 eV, and can pull its centre too, which comes out at −4.72 eV, so neither is given as a value.", "The remaining notes are on the crystal's structure and ground state.", "The ground state's moments on plutonium are the spins alone, without the orbital moments that spin–orbit coupling brings. The real moments on plutonium, and their order, may be quite different, or they may vanish.", "In its magnetic order, a distortion shifts atoms by up to 0.01 Å, which is averaged out in the structure that is given.", "The ground state's band edges weren't searched for again with spin–orbit coupling, so its gap with that may be too wide."]}, "run_times": {"this_property": ["Our DFT code, r²SCAN+rVV10 single point with density of states (24 atoms, 48 k-points, 280-point k-mesh for the density of states, spin-polarised): 5.4 min on 16 vCPUs (Intel Xeon)."]}}